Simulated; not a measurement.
{"formula": "Ba7Al4Ge9", "space_group": "Fmm2", "property": "surface energy and work function", "of": {"face": "(1 3 1)", "terminations": ["Ge, with Ba at 0.38 Å, Ge at 0.65 Å and Ba at 0.79 Å beneath it as cut", "Ba, with BaAlGe at 0.32 Å beneath it as cut"]}, "method": {"name": "r²SCAN on a slab", "program": "dft", "known_error": "In our r²SCAN tests, work functions were 0.2 eV too low on average and up to 0.7 (37 faces of 16 crystals), and five elements' mean surface energies within 21% of measurement; compounds' are untested."}, "notes": ["The surface stress is rough: in our test on one face of a metal, it went from 0.8 to 1.9 N/m with the mesh and the thickness.", "The slab's two sides differ, so its energy and stress are their means, and any pair of numbers is in the order of the terminations.", "The slab is bare and stoichiometric. A learned potential (PET-OMat) chose its cut and starting positions, from which r²SCAN relaxed it, with its middle held. A reconstruction may have been missed, and no other thickness was tried."], "values": {"mean_surface_energy_J_per_m2": 0.64, "work_function_eV": [2.94, 2.95], "mean_tensile_surface_stress_averaged_over_directions_N_per_m": 0.6, "outer_atoms_move_out_from_slab_middle_A": [{"Ge": -0.1}, {"Ba": -0.15}]}, "structure": {"cell": {"a": 10.395, "b": 25.778, "c": 8.7}, "sites": [["Ba", "4a", 0, 0, 0], ["Ba", "8b", 0.25, 0.25, 0.079], ["Ba", "16e", 0.2228, 0.1025, 0.3333], ["Al", "8c", 0, 0.0607, 0.626], ["Al", "8c", 0, 0.2002, 0.8349], ["Ge", "4a", 0, 0, 0.3892], ["Ge", "8c", 0, 0.145, 0.0674], ["Ge", "8c", 0, 0.1558, 0.5847], ["Ge", "8c", 0, 0.2031, 0.3195], ["Ge", "8d", 0.1899, 0, 0.6058]], "relaxed_in": "r²SCAN", "starting_structure": "a calculated one from the Materials Project", "slab": {"atoms": 40, "thickness_A": 10.5, "surface_cell": {"a": 6.78, "b": 16.4, "gamma": 95.6}}}, "ground_state": {"method": "r²SCAN", "program": "dft", "energy_above_hull_meV_per_atom": 2, "magnetic_order": "none"}, "notes_on_the_results": {"notes": ["The slab has a gap of 0.11 eV, at whose middle the Fermi level is taken.", "The cut breaks 16.3 Ba–Ge (3.35 to 3.86 Å), 9.0 Ba–Ba (4.17 to 4.41 Å), 6.3 Ba–Al (3.57 to 3.83 Å), 1.8 Ge–Ge (2.61 to 2.66 Å) and 0.9 Al–Ge (2.48 Å) bonds per nm², for the two new faces together.", "Another cut of this face gives 0.63 J/m², as the mean of its two sides."]}, "run_times": {"this_property": ["The learned potential PET-OMat, first guess at the structure, which DFT may not use (20 atoms): 9 s on 4 vCPUs (Intel Xeon).", "The learned potential PET-OMat, screening and relaxations of candidate slabs, 3 runs (at most 112 atoms): from 52 s (1 face) to 4.7 min (13 faces) on 16 vCPUs, summing to 7.0 min.", "r²SCAN relaxation in a fixed cell, 6 runs (cell with vacuum): from 55 s (20 atoms, 36 k-points, 7 steps) to 2.0 min (40 atoms, 18 k-points, 6 steps) on 16 vCPUs (AMD EPYC), summing to 10 min.", "r²SCAN single point, 10 runs: from 38 s (20 atoms, 64 k-points, cell with vacuum) to 3.9 min (40 atoms, 252 k-points) on 16 vCPUs (AMD EPYC), summing to 19 min.", "r²SCAN single point with band energies, 2 runs (40 atoms, 32 k-points, bands at 17 k-points, cell with vacuum): 2.8 min each on 16 vCPUs (AMD EPYC).", "Together these used 11 vCPU-hours.", "These runs were for 6 cuts of its faces together."]}}